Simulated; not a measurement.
{"formula": "Cu3Au", "space_group": "Pm-3m", "property": "Seebeck coefficient against doping and temperature", "of": {"carriers": "electrons"}, "method": {"name": "Boltzmann equation at a constant relaxation time, on HSE06's bands with spin–orbit coupling, as our own script fitted them to its levels and r²SCAN's", "program": "The DFT code and BoltzTraP2 26.3.1", "known_error": "In our tests on five undoped semimetals at 300 K, it had the wrong sign in two, and missed the measured coefficients by 8 to 79 μV/K, while it gave another, Fe₂VAl, a false gap of about 1 eV. In later tests with the DFT code on ScAs and WSi₂, whose bands overlap by over 1 eV, it had the right signs, and missed their small coefficients by up to 7 μV/K. Our only test on a doped crystal whose bands overlap by over 0.1 eV in r²SCAN was Cu₃SbSe₄, which is really a semiconductor, and there it missed measured coefficients by up to 370 μV/K."}, "notes": ["Each mass is that of one parabolic band with as many electrons and the same conductivity or Seebeck coefficient. Those are of the electrons alone, and count the undoped crystal's own among them.", "While one sign of carrier conducts, the coefficient depends on how the relaxation time changes with energy, and not on its length. The second set of values has scattering in proportion to the density of states, which in doped crystals missed measurements by more, nearly always falling short, and sometimes had the wrong sign. Among undoped semimetals it had the measured sign in CoSi, NbP, NbAs, TaAs and ScAs, but on r²SCAN's bands not in Fe₂VAl.", "Doping only moves the Fermi level in the static crystal's bands, which is crude at 10²¹ per cm³. Phonon drag and polarons are left out, and whether the crystal can be so doped or so heated isn't calculated."], "caution": "Some of these results are doubtful; see the notes after them.", "values": {"seebeck_coefficient_microvolt_per_K": null}, "structure": {"cell": {"a": 3.734}, "sites": [["Cu", "3c", 0, 0.5, 0.5], ["Au", "1a", 0, 0, 0]], "relaxed_in": "r²SCAN", "starting_structure": "a measured one from the Crystallography Open Database"}, "ground_state": {"method": "r²SCAN", "program": "dft", "energy_above_hull_meV_per_atom": 0, "magnetic_order": "none"}, "notes_on_the_results": {"notes": ["The fit to HSE06's levels misses by more than our check allows. The interpolation misses further points by about 23 meV, which is more than our check allows. So the figures are only a guide, and aren't counted as this crystal's values.", "The bands are r²SCAN's, corrected by a fit to HSE06's own levels at 74 k-points. Near the edges the fit misses a point that is left out of it by about 77 meV, on average.", "The bands have an overlap of 2.07 eV, against an overlap of 1.93 eV in r²SCAN with spin–orbit coupling. A narrow gap or an overlap can change much with the method, and these results with it.", "Within 0.3 eV of their bottom, the conduction bands have minima at a point near k = (0.5, 0.5, 0.41) (6 valleys), at R (one valley, shared by 2 bands, 0.01 eV higher) and at M (3 valleys, 0.07 eV higher). Here k is in the reciprocal axes of the conventional cell. Near the conduction band's bottom the fit misses one of HSE06's own levels by 39 meV, so a valley there may be only the fit's, and the electrons' masses and coefficients may be well off. Valleys with a barrier of under 15 meV between them count as one.", "BoltzTraP2 interpolated the bands from 678 k-points that symmetry leaves distinct, and misses further points in and around the overlap by about 23 meV.", "If the real crystal has a gap, even HSE06 may leave it too narrow or closed, since the structure was relaxed without one, which can move the bonds that set it.", "The undoped crystal's own electrons and holes change the coefficient by 10 μV/K or more up to 10²¹ per cm³ at 300 K, up to 10²¹ at 600 K and up to 10²¹ at 900 K, and the second set's often at heavier doping and lower temperature too. Those values hang on the overlap, and on giving electrons and holes the same relaxation time.", "The undoped values hang on the overlap, and the coefficient above all on the assumption that electrons and holes have the same relaxation time. At 300, 600 and 900 K the two sets disagree even in its sign, so the bands alone don't settle it.", "The highest power factor is sought among the dopings of 10¹⁷ to 10²¹ per cm³ that give the coefficient the carriers' own sign, and leave the Fermi level within 0.5 eV of the overlap. At 300, 600 and 900 K it is still rising at one of those limits. At 300, 600 and 900 K its coefficient is under 100 μV/K in size, so the carriers' own conduction of heat would leave a poor thermoelectric."]}, "run_times": {"this_property": ["r²SCAN+SOC single point with band energies, 5 runs (4 atoms, 11×11×11 k-mesh): from 8 s (bands at 20 k-points) to 15 s (bands at 40 k-points) on 4 vCPUs (AMD EPYC), summing to 55 s.", "r²SCAN+SOC single point with band energies, 5 runs (4 atoms, 11×11×11 k-mesh): from 8 s (bands at 125 k-points) to 11 s (bands at 126 k-points) on 16 vCPUs (AMD EPYC), summing to 48 s.", "Gaussian-process model of a hybrid's correction to the bands, 5 runs: 1 to 2 s each on 4 vCPUs (Intel Xeon), summing to 9 s.", "HSE06+SOC single point with band energies, 4 runs (4 atoms, 5×5×5 k-mesh, light settings): from 2.6 min (bands at 15 k-points) to 3.5 min (bands at 19 k-points) on 16 vCPUs (AMD EPYC), summing to 12 min.", "BoltzTraP2, band interpolation and Boltzmann transport (4 atoms, 12 bands, 678 irreducible k-points): 33 s on 4 vCPUs (Intel Xeon).", "BoltzTraP2, band interpolation and search for valleys (4 atoms, 12 bands, 678 irreducible k-points): 28 s on 4 vCPUs (Intel Xeon).", "Together these used 3.6 vCPU-hours."]}}